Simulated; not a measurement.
{"formula": "HgSn2Bi2", "space_group": "C2/m", "property": "Mössbauer parameters", "of": {"nucleus": "119Sn"}, "method": {"name": "r²SCAN+rVV10", "program": "dft", "known_error": "In our tests its isomer shifts missed 27 measured ones by 0.12 mm/s on average, and its splittings were typically a quarter off, and too large for tin(II)."}, "notes": ["The parameters are for atoms at rest. Velocities are for the γ ray of 23.87 keV. The splitting has the sign of eQVzz, for the excited level's tabulated quadrupole moment Q of −132 mb (Stone, IAEA, INDC(NDS)-0833, 2021).", "The isomer shift is against CaSnO₃ or SnO₂, from the density at the nucleus by a straight line that is fitted to the measured shifts of 27 sites. How well it ranks similar crystals hasn't been tested.", "Spin–orbit coupling is left out, which can move the gradients at and beside Hg, Sn and Bi. In our tests it moved some heavy elements' by next to nothing, and Bi's in Bi₂Se₃ by over half."], "values": {"sites": {"Sn": {"isomer_shift_mm_per_s": 2.6, "quadrupole_splitting_mm_per_s": 0.5, "Vzz_1e21_V_per_m2": -5.99, "asymmetry": 0.07, "Vzz_axis": "along its bonds to Bi and Sn"}}}, "structure": {"cell": {"a": 12.096, "b": 5.319, "c": 4.7, "beta": 108.07}, "sites": [["Hg", "2a", 0, 0, 0], ["Sn", "4i", 0.4099, 0, 0.1822], ["Bi", "4i", 0.1963, 0, 0.6193]], "relaxed_in": "r²SCAN+rVV10", "starting_structure": "a calculated one from the Alexandria database"}, "ground_state": {"method": "r²SCAN+rVV10", "program": "dft", "energy_above_hull_meV_per_atom": 85, "magnetic_order": "none"}, "notes_on_the_results": {"notes": ["By Löwdin's projections, Sn's valence shell holds 1.65 s and 2.55 p electrons, of which the p orbital along the axis of Vzz holds 0.83 electrons, and the two across it 0.86 each on average. These counts move charge from anions to cations, so they compare only between sites with like neighbours, and to about 0.03 electron. In our tests an imbalance of under 0.2 electron followed the gradient poorly. In a few test crystals an s electron was worth about +3.6 mm/s of shift, and a p electron −0.4.", "The remaining notes are on the crystal's structure and ground state.", "The crystal's relaxation began in space group P-1 with 5 atoms in the primitive cell, and ended within 0.03 Å of the higher symmetry of space group C2/m."]}, "run_times": {"this_property": ["r²SCAN+rVV10 single point with electric field gradients, 2 runs (5 atoms): 18 s (1,400 k-points) and 41 s (3,042 k-points) on 16 vCPUs (AMD EPYC).", "r²SCAN+rVV10 single point (5 atoms, 693 k-points): 9 s on 16 vCPUs (AMD EPYC).", "Together these used 18 vCPU-minutes."]}}